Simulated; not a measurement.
{"formula": "SnNbO4", "space_group": "Cm", "property": "refractive index and optical absorption", "method": {"name": "r²SCAN by independent particles, moved to HSE06's gap, without excitons, local fields, phonons or spin–orbit coupling", "program": "dft", "known_error": "In our tests on 54 crystals with direct gaps over 1.2 eV, it missed the refractive index measured below the gap by 3% on average, while Abbe numbers were about a quarter too high, and absorption near the edge was often only half the measured."}, "notes": ["The onsets share the error of HSE06's gap. In our tests on 31 oxides and halides of Zn, Cd, Ga, In, Ge, Sn or Sb, HSE06's gap was nearly always narrower than the measured one, by 0.55 eV on average.", "Coordinates of k are in the reciprocal axes of the conventional cell.", "The remaining notes are on the crystal's structure and ground state.", "The gap in r²SCAN is typically 20 to 30% too narrow, by our tests."], "values": {"refractive_index_at_long_wavelengths": 2.33, "electronic_permittivity": 5.44, "refractive_index_at_589_nm": 2.49, "refractive_index_at_589_nm_by_polarisation": {"at 36° from a": 2.47, "at 33° from c": 2.5, "along b": 2.51}, "birefringence_at_long_wavelengths": 0.034, "birefringence_at_589_nm": 0.039, "abbe_number": null, "onset_of_direct_absorption_at_1_per_μm_eV": 2.34, "onset_above_band_gap_eV": 0.44, "onset_of_direct_absorption_at_10_per_μm_eV": 3.1, "direct_absorption_at_589_nm_per_μm": 0, "efficiency_of_an_ideal_solar_cell_0.5_μm_thick_by_direct_absorption_percent": 11.8}, "structure": {"cell": {"a": 13.219, "b": 3.832, "c": 6.277, "beta": 92.77}, "sites": [["Sn", "2a", 0, 0, 0], ["Sn", "2a", 0.4258, 0, 0.5137], ["Nb", "2a", 0.1408, 0, 0.5001], ["Nb", "2a", 0.2807, 0, 0.9718], ["O", "2a", 0.1363, 0, 0.8231], ["O", "2a", 0.1887, 0, 0.2219], ["O", "2a", 0.2797, 0, 0.6095], ["O", "2a", 0.3797, 0, 0.2095], ["O", "2a", 0.4414, 0, 0.8373], ["O", "2a", 0.5977, 0, 0.4812], ["O", "2a", 0.7957, 0, 0.9326], ["O", "2a", 0.9764, 0, 0.5171]], "relaxed_in": "r²SCAN", "starting_structure": "a calculated one from the Alexandria database"}, "ground_state": {"method": "r²SCAN", "program": "dft", "energy_above_hull_meV_per_atom": 103, "magnetic_order": "none"}, "notes_on_the_results": {"notes": ["Every transition is moved up by 0.68 eV, which makes the least direct gap 2.32 eV, as in HSE06. The band gap in HSE06 is 1.90 eV, and without phonons nothing is absorbed between the two.", "The transition across r²SCAN's least direct gap, at the zone-boundary point k = (1, 0, −0.5), is weak: its Kane energy 2|p|²/m is 0.09 eV, as a mean over polarisations. The first transition at that point whose mean Kane energy is 1 eV or more lies 2.06 eV higher.", "Some polarisation reaches 1 per μm at 2.32 eV, and at 2.62 eV all of them do, a spread of 0.30 eV. The first polarisation lies along b and the last at 13° from c, 90° apart.", "Up to 9 eV, the mean ε₂, smoothed, has peaks of 2.3 at 3.3 eV, 7.7 at 6.0 eV and 5.0 at 8.6 eV.", "The mean index rises by 0.1362 from 656 to 486 nm, for an Abbe number of 11.0, which doesn't count, since the crystal absorbs at or near those wavelengths.", "Sunlight (AM1.5G) offers 17.0 mA/cm² above the band gap of 1.90 eV, of which a film 500 nm thick on a mirror, with no reflection at its front, absorbs 8.1 by direct transitions. With only the radiative loss of a perfect absorber with that gap, a film's efficiency would be 11.8%. With so indirect a gap a real film also absorbs with a phonon's help, as silicon does, and could be far more efficient."]}, "run_times": {"this_property": ["HSE06 single point with band energies (12 atoms, 135 k-points, bands at 7 k-points): 35 s on 16 vCPUs (AMD EPYC).", "r²SCAN single point with independent-particle optics, 2 runs (12 atoms, 135 k-points): 28 s (1 k-point for the optics, 28 empty bands) and 3.0 min (46 empty bands) on 4 vCPUs (AMD EPYC).", "Together these used 23 vCPU-minutes."]}}